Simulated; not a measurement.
{"material": "amorphous Hf₅₀Ta₅₀ oxide", "family": "optical oxide films and glasses", "design": {"base": "Ta", "second": "Hf", "second_percent": 50, "third": null, "third_percent": 0, "fourth": null, "fourth_percent": 0}, "nominal_atomic_percent": {"Hf": 15.38, "O": 69.23, "Ta": 15.38}, "method": "One cell of this glass, which learned potentials quenched from the melt and DFT then relaxed. One cell's values scatter about the glass's. Springs kept the hot anions from pairing. So fast a quench leaves more disorder than a real glass has, and the composition may really crystallise or unmix. VASP then calculated the cells in r²SCAN+rVV10 at one k-point, without spin. A cell counts as relaxed if no force is over 0.15 eV/Å. A learned potential proposes how the ions follow a strain or a field, and directions in which it slides are pinned. That can leave one cell's modulus a fifth too high. The moduli are Voigt's averages, an upper bound. Neighbours are counted within 1.32 times the cation's usual distance to its three nearest anions, and their means are over the cations. The mean bond length averages each kind of bond's median. The formation energy is from the elements' crystals and molecules, whose runs had their own cutoff and k-meshes, with no correction. The electrons' responses are plain r²SCAN's. The spectrum is of independent electrons on a finer mesh, with the empty bands raised by HSE06's shift. Tauc's line is fitted where α is 30,000 to 200,000 per cm, and no gap is given where it ends well below the cells' lowest transitions. The index is at 633 nm, from ε∞ in a finite field, with that spectrum's dispersion.", "check_against_measurements": {"summary": "Against measurements on dense films and bulk glasses of oxides and oxynitrides, this method's mean error, and its root-mean-square error in a change, were: density 1% low and 5% (45 cases); Young's modulus 18% low and 21% (29 cases); index 1% high and 3% (34 cases); dielectric constant κ 3% low and 37% (76 cases); Tauc gap 13% low and 23% (31 cases, and 1 with no value). Over amorphous materials of all sorts, they were 1% high and 2% for 50 bond lengths, and 1% high and 13% for 53 coordination numbers. No formation energy or thermal conductivity was compared.", "properties": {"density": {"bar": "met", "least_change_taken_as_resolved": "12%"}, "Young's modulus": {"bar": "missed, with an error in a change of 21% (23% among films), against a bar of 11% and 64% for predicting no change", "least_change_taken_as_resolved": "26%"}, "refractive index": {"bar": "missed, with an error in a change of 4.1% among films, against a bar of 3.5% and 19% for predicting no change", "least_change_taken_as_resolved": "7%"}, "dielectric constant κ": {"bar": "missed, with an error in a change of 37% (45% among films), against a bar of 15% and 90% for predicting no change", "least_change_taken_as_resolved": "57%"}, "Tauc gap": {"bar": "missed, with an error in a change of 23%, against a bar of 9% and 39% for predicting no change", "least_change_taken_as_resolved": "26%"}, "mean bond length": {"bar": "missed, with an error in a change of 2.7% among films, against a bar of 2% and 22% for predicting no change", "least_change_taken_as_resolved": "4%"}, "mean coordination number": {"bar": "missed, with an error in a change of 13% (15% among films), against a bar of 10% and 69% for predicting no change", "least_change_taken_as_resolved": "17%"}}}, "atoms_in_the_cell": {"Hf": 16, "O": 72, "Ta": 16}, "density_g_per_cm3": 8.836, "youngs_modulus_gpa": 125.898, "mean_coordination": 6.344, "mean_bond_length_angstrom": 2.063, "formation_energy_ev_per_atom": -3.358, "static_dielectric_constant": 19.74, "refractive_index": 2.143, "tauc_gap_ev": 4.715, "bulk_modulus_gpa": 112.603, "shear_modulus_gpa": 47.919, "electronic_dielectric_constant": 4.425, "hse06_gap_between_levels_at_gamma_ev": 4.674, "failures": [], "structure_from_the_learned_potential": {"cubic_cell_side_angstrom": 10.944, "positions_angstrom": {"Hf": [[2.673, 1.089, 4.703], [9.991, 8.738, 3.082], [9.157, 10.363, 9.431], [6.634, 7.86, 7.293], [7.843, 10.7, 5.586], [6.67, 1.377, 8.595], [0.354, 6.833, 5.594], [6.882, 8.617, 2.704], [2.574, 9.681, 1.56], [0.785, 9.966, 6.425], [7.796, 1.259, 0.882], [3.725, 8.301, 4.582], [10.246, 4.885, 2.946], [5.234, 0.449, 2.92], [7.791, 2.67, 3.929], [4.399, 10.289, 7.316]], "O": [[3.835, 8.616, 0.228], [8.592, 1.751, 5.572], [5.582, 8.881, 8.935], [6.638, 0.895, 4.359], [9.165, 2.923, 1.063], [1.419, 8.269, 0.413], [9.978, 10.8, 5.777], [0.122, 8.189, 7.261], [7.249, 5.039, 10.404], [2.478, 6.724, 5.362], [2.44, 9.824, 7.936], [3.197, 4.822, 10.568], [9.34, 8.442, 1.163], [8.319, 8.684, 8.563], [5.929, 6.947, 3.525], [2.932, 8.185, 2.789], [2.522, 9.72, 5.304], [8.541, 0.708, 8.147], [5.116, 2.815, 9.896], [8.216, 6.39, 7.584], [10.608, 3.25, 6.578], [0.167, 8.621, 4.774], [2.145, 10.698, 10.582], [9.552, 5.433, 1.067], [7.723, 4.201, 5.727], [8.814, 3.946, 8.491], [6.392, 10.801, 7.105], [9.571, 0.29, 0.325], [0.537, 1.129, 3.731], [4.232, 2.125, 3.722], [3.9, 4.421, 6.081], [5.294, 9.483, 3.698], [0.093, 10.492, 8.548], [8.102, 4.619, 3.086], [3.995, 0.795, 6.105], [1.949, 3.001, 4.845], [8.365, 7.299, 3.31], [4.842, 8.518, 6.39], [4.439, 0.022, 0.802], [10.732, 5.819, 7.344], [9.885, 3.165, 4.038], [1.193, 1.001, 6.229], [2.294, 2.434, 9.831], [10.917, 6.932, 2.518], [10.523, 8.479, 9.835], [3.466, 4.857, 3.122], [1.204, 5.889, 0.182], [6.276, 6.21, 5.972], [10.893, 3.803, 10.165], [0.731, 5.193, 4.488], [5.947, 4.117, 4.164], [6.476, 8.225, 0.735], [6.381, 2.26, 2.148], [4.699, 0.452, 9.113], [3.678, 2.62, 1.185], [5.592, 5.019, 8.211], [2.252, 7.529, 9.058], [0.966, 1.887, 0.991], [3.146, 0.016, 3.021], [9.692, 6.162, 9.864], [8.878, 1.22, 2.72], [7.106, 10.823, 10.204], [4.757, 6.582, 10.134], [5.424, 4.719, 1.201], [0.874, 4.126, 1.99], [7.701, 2.418, 10.141], [7.657, 8.701, 5.937], [6.132, 2.633, 7.14], [0.423, 10.105, 2.111], [8.374, 9.749, 3.697], [9.391, 5.972, 5.126], [6.714, 10.559, 1.73]], "Ta": [[10.542, 1.785, 5.345], [10.677, 0.962, 1.925], [9.695, 7.292, 8.373], [10.522, 7.082, 0.552], [2.892, 6.854, 10.623], [1.408, 9.397, 9.477], [1.495, 3.788, 0.229], [7.382, 5.94, 4.283], [3.75, 1.579, 10.502], [5.4, 4.82, 10.186], [2.584, 4.726, 4.733], [5.735, 4.33, 6.497], [9.303, 4.557, 6.857], [8.946, 4.088, 10.508], [4.848, 3.602, 2.556], [5.603, 9.51, 10.714]]}}, "structure_relaxed_by_dft": {"cubic_cell_side_angstrom": 10.906, "positions_angstrom": {"Hf": [[2.649, 1.092, 4.68], [9.991, 8.758, 3.058], [9.109, 10.313, 9.416], [6.601, 7.806, 7.279], [7.821, 10.657, 5.563], [6.644, 1.372, 8.581], [0.357, 6.802, 5.592], [6.882, 8.569, 2.665], [2.5, 9.678, 1.565], [0.785, 9.927, 6.409], [7.752, 1.222, 0.912], [3.712, 8.257, 4.544], [10.216, 4.847, 2.939], [5.212, 0.43, 2.921], [7.737, 2.655, 3.943], [4.378, 10.258, 7.256]], "O": [[3.804, 8.615, 0.249], [8.552, 1.745, 5.576], [5.537, 8.857, 8.878], [6.587, 0.896, 4.365], [9.305, 2.802, 1.071], [1.386, 8.26, 0.399], [9.939, 10.752, 5.764], [0.106, 8.166, 7.249], [7.263, 5.0, 10.384], [2.473, 6.693, 5.347], [2.438, 9.781, 7.895], [3.204, 4.828, 10.493], [9.258, 8.399, 1.161], [8.26, 8.637, 8.556], [5.901, 6.917, 3.48], [2.886, 8.152, 2.757], [2.527, 9.688, 5.286], [8.518, 0.716, 8.139], [5.147, 2.799, 9.875], [8.188, 6.339, 7.55], [10.586, 3.238, 6.573], [0.171, 8.587, 4.765], [2.166, 10.679, 10.528], [9.513, 5.379, 1.07], [7.69, 4.191, 5.696], [8.802, 3.92, 8.482], [6.371, 10.789, 7.078], [9.53, 0.251, 0.346], [0.512, 1.127, 3.698], [4.174, 2.118, 3.66], [3.856, 4.374, 6.082], [5.283, 9.428, 3.672], [0.082, 10.453, 8.516], [8.059, 4.59, 3.063], [3.998, 0.822, 6.056], [1.879, 2.985, 4.821], [8.356, 7.278, 3.319], [4.839, 8.49, 6.336], [4.454, 0.071, 0.792], [10.699, 5.793, 7.336], [9.835, 3.157, 4.038], [1.195, 0.986, 6.214], [2.296, 2.458, 9.729], [10.864, 6.918, 2.517], [10.471, 8.448, 9.808], [3.456, 4.862, 3.115], [1.22, 5.872, 0.248], [6.245, 6.189, 5.93], [10.899, 3.797, 10.129], [0.724, 5.191, 4.453], [5.898, 4.08, 4.169], [6.475, 8.194, 0.688], [6.343, 2.256, 2.135], [4.672, 0.455, 9.054], [3.602, 2.678, 1.14], [5.575, 5.052, 8.178], [2.244, 7.496, 9.03], [1.025, 1.876, 0.949], [3.135, 10.899, 3.022], [9.679, 6.114, 9.837], [8.794, 1.217, 2.743], [7.073, 10.791, 10.179], [4.768, 6.594, 10.135], [5.407, 4.723, 1.195], [0.895, 4.089, 2.007], [7.721, 2.401, 10.153], [7.634, 8.662, 5.939], [6.131, 2.645, 7.138], [0.403, 10.113, 2.082], [8.349, 9.717, 3.688], [9.37, 5.935, 5.115], [6.695, 10.502, 1.739]], "Ta": [[10.506, 1.779, 5.339], [10.605, 1.073, 1.886], [9.653, 7.26, 8.356], [10.469, 7.049, 0.56], [2.886, 6.846, 10.61], [1.398, 9.362, 9.44], [1.552, 3.779, 0.235], [7.365, 5.921, 4.256], [3.721, 1.579, 10.436], [5.412, 4.825, 10.143], [2.56, 4.7, 4.717], [5.698, 4.318, 6.462], [9.266, 4.537, 6.83], [8.965, 4.025, 10.475], [4.824, 3.597, 2.537], [5.559, 9.474, 10.663]]}}, "run_times": ["melt and quench on the learned potential PET-MAD-S 1.6, 6 runs (104 atoms): 3,476 to 8,407 s each on 4 vCPUs (AMD EPYC, Intel Xeon).", "r²SCAN+rVV10 relaxation in VASP, 6 runs (104 atoms): 441 to 1,203 s each on 16 vCPUs (AMD EPYC, Intel Xeon).", "r²SCAN response to a field in VASP, 4 runs (104 atoms): 1,028 to 2,195 s each on 16 vCPUs (AMD EPYC, Intel Xeon).", "r²SCAN+rVV10 force constants in VASP, 4 runs (104 atoms): 610 to 829 s each on 16 vCPUs (AMD EPYC, Intel Xeon).", "r²SCAN+rVV10 elastic constants in VASP, 6 runs (104 atoms): 744 to 1,402 s each on 16 vCPUs (AMD EPYC, Intel Xeon).", "HSE06 levels in VASP, 4 runs (104 atoms): 183 to 385 s each on 16 vCPUs (AMD EPYC, Intel Xeon).", "r²SCAN optical spectrum in VASP, 4 runs (104 atoms): 587 to 793 s each on 16 vCPUs (AMD EPYC, Intel Xeon)."]}